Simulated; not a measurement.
{"formula": "HgIn4Te2Se", "space_group": "P2/m", "property": "surface energy and work function", "of": {"face": "(1 0 0)", "termination": "half a plane of HgSe, with 2 In at 1.55 Å beneath it as cut"}, "method": {"name": "r²SCAN+rVV10 on a slab", "program": "dft"}, "notes": ["The cut leaves half of one plane on each side, and a face that ends in a whole plane can have very different values.", "The cut breaks 9.2 Hg–In (2.93 to 2.96 Å) and 9.2 In–Se (2.90 to 2.96 Å) bonds per nm², for the two new faces together.", "The slab is bare and stoichiometric. A learned potential (PET-OMat) chose its cut and starting positions, from which r²SCAN+rVV10 relaxed it.", "The values leave out spin–orbit coupling."], "caution": "Some of these results are doubtful; see the notes after them.", "structure": {"cell": {"a": 7.195, "b": 4.292, "c": 7.59, "beta": 109.32}, "sites": [["Hg", "1a", 0, 0, 0], ["In", "2m", 0.2293, 0, 0.745], ["In", "2n", 0.2278, 0.5, 0.2477], ["Te", "1e", 0.5, 0.5, 0], ["Te", "1g", 0.5, 0, 0.5], ["Se", "1f", 0, 0.5, 0.5]], "relaxed_in": "r²SCAN+rVV10", "starting_structure": "a calculated one from the Alexandria database", "slab": {"atoms": 32, "thickness_A": 13.6, "surface_cell": {"a": 7.59, "b": 8.58, "gamma": 90.0}}}, "values": {"surface_energy_J_per_m2": null, "work_function_eV": null}, "ground_state": {"method": "r²SCAN+rVV10", "program": "dft", "energy_above_hull_meV_per_atom": 48, "magnetic_order": "none"}, "notes_on_the_results": {"notes": ["More than 3.5 Å below the face, neighbouring atoms move 0.5 Å against each other as the slab relaxes, so it may no longer be a piece of this crystal. So its figures are unreliable, and none is given as a value."], "on_the_method": {"known_error": "None applies, since it gives no value."}}, "run_times": {"this_property": ["The learned potential PET-OMat, first guess at the structure, which DFT may not use (8 atoms): 12 s on 4 vCPUs (AMD EPYC).", "The learned potential PET-OMat, screening and relaxations of candidate slabs, 3 runs (at most 112 atoms): from 54 s (1 face) to 7.3 min (13 faces) on 16 vCPUs (AMD EPYC), summing to 9.2 min.", "r²SCAN+rVV10 relaxation in a fixed cell, 6 runs (cell with vacuum): from 63 s (24 atoms, 45 k-points, 6 steps) to 4.5 min (32 atoms, 30 k-points, 11 steps) on 16 vCPUs, summing to 14 min.", "r²SCAN+rVV10 relaxation in a fixed cell (16 atoms, 45 k-points, cell with vacuum, 6 steps): 4.3 min on 4 vCPUs (Intel Xeon Platinum 8124M).", "r²SCAN+rVV10 single point, 4 runs: from 40 s (8 atoms, 1,040 k-points) to 3.7 min (24 atoms, 91 k-points, cell with vacuum) on 4 vCPUs, summing to 6.8 min.", "r²SCAN+rVV10 single point, 8 runs: from 40 s (16 atoms, 560 k-points) to 3.0 min (48 atoms, 52 k-points, cell with vacuum) on 16 vCPUs, summing to 9.9 min.", "r²SCAN+rVV10 single point (32 atoms, 56 k-points, cell with vacuum): 5 s on one H100 GPU.", "Together these used 9.6 vCPU-hours and 5 s of an H100.", "These runs were for 7 cuts of its faces together."]}}